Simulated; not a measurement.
{"formula": "HgIF", "space_group": "P2_1/m", "property": "effective masses", "method": {"name": "r²SCAN+rVV10 without spin–orbit coupling or phonons, as the bare bands' conductivity masses, averaged over each edge's carriers at 300 K", "program": "The DFT code and BoltzTraP2 26.3.1", "known_error": "In our tests against HSE06 with spin–orbit coupling, r²SCAN's mean masses were 8% off for the electrons of 12 semiconductors and 13% off for the holes of nine, which were mostly too light."}, "notes": ["The layers lie in the ab plane.", "A carrier's mass is the harmonic mean over directions.", "The distance to the next band is the least at one k-point, among the states within 0.1 eV of the edge.", "Spin–orbit coupling on its heavy atoms can change the masses markedly.", "Coordinates of k are in the reciprocal axes of the conventional cell.", "The remaining notes are on the crystal's structure and ground state.", "The gap of a halide in r²SCAN+rVV10 is typically 25 to 35% too narrow, by our tests.", "With spin–orbit coupling a gap in r²SCAN+rVV10 is usually too narrow, so it needn't be nearer the real one than the gap without."], "values": {"electron_mass_mₑ": 0.25, "electron_masses_by_direction_mₑ": {"along b": 0.18, "at 19° from c": 0.23, "at 19° from the normal to the bc plane": 0.47}, "electron_mass_within_layers_mₑ": 0.24, "electron_density_of_states_mass_mₑ": 0.26, "effective_density_of_conduction_states_at_300_K_per_cm3": 3.3e+18, "conduction_bottom_at": "Γ", "distance_to_the_next_conduction_band_eV": 1.85, "hole_mass_mₑ": 0.7, "hole_masses_by_direction_mₑ": {"along b": 0.33, "at 12° from a": 1.1, "at 12° from the normal to the ab plane": 3.0}, "hole_mass_within_layers_mₑ": 0.51, "hole_density_of_states_mass_mₑ": 3.4, "effective_density_of_valence_states_at_300_K_per_cm3": 1.6e+20, "valence_top_at": "near k = (0.19, 0, −0.5)", "distance_to_the_next_valence_band_eV": 0.04}, "structure": {"cell": {"a": 4.113, "b": 4.132, "c": 9.128, "beta": 99.05}, "sites": [["Hg", "2e", 0.1874, 0.25, 0.3513], ["I", "2e", 0.6669, 0.25, 0.8362], ["F", "2e", 0.7628, 0.25, 0.4773]], "relaxed_in": "r²SCAN+rVV10", "starting_structure": "a calculated one from the Alexandria database"}, "ground_state": {"method": "r²SCAN+rVV10", "program": "dft", "energy_above_hull_meV_per_atom": 16, "magnetic_order": "none"}, "notes_on_the_results": {"notes": ["The remaining notes are on the crystal's structure and ground state.", "The crystal's relaxation began in space group P-1 with 6 atoms in the primitive cell, and ended within 0.03 Å of the higher symmetry of space group P2_1/m."]}, "run_times": {"this_property": ["r²SCAN+rVV10 single point with band energies, 5 runs (6 atoms, 60 k-points): from 6 s (bands at 181 k-points) to 7 s (bands at 320 k-points) on 16 vCPUs (AMD EPYC), summing to 32 s.", "r²SCAN+rVV10 single point with band energies (6 atoms, 60 k-points, bands at 1 k-point): 6 s on 4 vCPUs (Intel Xeon).", "BoltzTraP2, band interpolation and Boltzmann transport (6 atoms, 4 bands, 721 irreducible k-points): 12 s on 4 vCPUs (Intel Xeon).", "Together these used 9.7 vCPU-minutes."]}}